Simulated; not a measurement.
{"material": "amorphous B₆₁Si₂₈Zr₁₁ oxide", "family": "silicate glasses and oxynitrides", "design": {"base": "B", "second": "Si", "second_percent": 28, "third": "Zr", "third_percent": 11, "fourth": null, "fourth_percent": 0, "nitrogen": 0}, "nominal_atomic_percent": {"B": 22.63, "O": 62.89, "Si": 10.39, "Zr": 4.08}, "method": "One cell of this glass, which learned potentials quenched from the melt and DFT then relaxed. One cell's values scatter about the glass's. Springs kept the hot anions from pairing. So fast a quench leaves more disorder than a real glass has, and the composition may really crystallise or unmix. VASP then calculated the cells in r²SCAN+rVV10 at one k-point, without spin. A cell counts as relaxed if no force is over 0.15 eV/Å. A learned potential proposes how the ions follow a strain or a field, and directions in which it slides are pinned. That can leave one cell's modulus a fifth too high. The moduli are Voigt's averages, an upper bound. Neighbours are counted within 1.32 times the cation's usual distance to its three nearest anions, and their means are over the cations. The mean bond length averages each kind of bond's median. The formation energy is from the elements' crystals and molecules, whose runs had their own cutoff and k-meshes, with no correction. The electrons' responses are plain r²SCAN's. The spectrum is of independent electrons on a finer mesh, with the empty bands raised by HSE06's shift. Tauc's line is fitted where α is 30,000 to 200,000 per cm, and no gap is given where it ends well below the cells' lowest transitions. The index is at 633 nm, from ε∞ in a finite field, with that spectrum's dispersion.", "check_against_measurements": {"summary": "Against measurements on dense films and bulk glasses of oxides and oxynitrides, this method's mean error, and its root-mean-square error in a change, were: density 1% low and 5% (45 cases); Young's modulus 18% low and 21% (29 cases); index 1% high and 3% (34 cases); dielectric constant κ 3% low and 37% (76 cases); Tauc gap 13% low and 23% (31 cases, and 1 with no value). Over amorphous materials of all sorts, they were 1% high and 2% for 50 bond lengths, and 1% high and 13% for 53 coordination numbers. No formation energy or thermal conductivity was compared.", "properties": {"density": {"bar": "met", "least_change_taken_as_resolved": "12%"}, "Young's modulus": {"bar": "missed, with an error in a change of 21% (23% among films), against a bar of 11% and 64% for predicting no change", "least_change_taken_as_resolved": "26%"}, "refractive index": {"bar": "missed, with an error in a change of 4.1% among films, against a bar of 3.5% and 19% for predicting no change", "least_change_taken_as_resolved": "7%"}, "dielectric constant κ": {"bar": "missed, with an error in a change of 37% (45% among films), against a bar of 15% and 90% for predicting no change", "least_change_taken_as_resolved": "57%"}, "Tauc gap": {"bar": "missed, with an error in a change of 23%, against a bar of 9% and 39% for predicting no change", "least_change_taken_as_resolved": "26%"}, "mean bond length": {"bar": "missed, with an error in a change of 2.7% among films, against a bar of 2% and 22% for predicting no change", "least_change_taken_as_resolved": "4%"}, "mean coordination number": {"bar": "missed, with an error in a change of 13% (15% among films), against a bar of 10% and 69% for predicting no change", "least_change_taken_as_resolved": "17%"}}}, "atoms_in_the_cell": {"B": 22, "O": 61, "Si": 10, "Zr": 4}, "density_g_per_cm3": 2.321, "youngs_modulus_gpa": 30.178, "mean_coordination": 3.556, "mean_bond_length_angstrom": 1.556, "formation_energy_ev_per_atom": -2.775, "static_dielectric_constant": 4.359, "refractive_index": 1.533, "tauc_gap_ev": 6.344, "bulk_modulus_gpa": 22.594, "shear_modulus_gpa": 11.812, "electronic_dielectric_constant": 2.317, "hse06_gap_between_levels_at_gamma_ev": 6.341, "failures": [], "structure_from_the_learned_potential": {"cubic_cell_side_angstrom": 10.895, "positions_angstrom": {"B": [[0.16, 7.524, 1.744], [3.726, 8.186, 4.772], [5.801, 3.308, 7.335], [7.428, 5.699, 0.948], [4.42, 0.493, 2.469], [3.968, 1.622, 6.698], [8.075, 8.48, 3.346], [1.405, 5.467, 1.644], [9.863, 10.84, 6.035], [5.604, 7.889, 3.315], [5.539, 0.113, 7.693], [4.983, 3.163, 0.622], [7.971, 10.763, 7.51], [5.32, 7.136, 1.141], [4.738, 6.198, 5.622], [8.988, 4.732, 2.531], [2.699, 9.966, 3.513], [6.435, 1.819, 2.057], [7.841, 3.85, 6.163], [3.683, 8.232, 10.468], [1.123, 1.403, 9.739], [1.036, 3.503, 0.103]], "O": [[9.41, 10.187, 10.428], [5.923, 4.411, 8.145], [6.689, 10.553, 7.111], [1.326, 2.177, 10.888], [3.352, 9.401, 9.759], [4.616, 2.676, 7.318], [2.209, 0.864, 9.166], [2.374, 4.64, 5.924], [8.999, 3.432, 5.591], [10.845, 6.657, 5.489], [5.031, 8.412, 4.416], [1.666, 10.1, 2.691], [8.866, 1.817, 0.036], [10.78, 1.16, 9.24], [4.096, 0.274, 1.173], [5.451, 1.312, 2.855], [4.459, 0.365, 6.845], [5.07, 5.295, 4.711], [5.387, 6.564, 6.752], [0.665, 8.974, 9.414], [2.755, 7.286, 10.1], [6.862, 2.942, 6.523], [9.412, 3.586, 1.955], [0.26, 4.112, 10.066], [9.34, 7.637, 9.875], [6.308, 6.414, 0.61], [6.164, 2.474, 0.889], [5.438, 0.304, 9.021], [10.239, 1.086, 2.19], [0.638, 2.898, 4.996], [1.062, 5.755, 8.202], [6.798, 8.27, 2.876], [2.667, 8.929, 4.472], [8.938, 10.126, 6.757], [9.799, 5.355, 3.431], [3.011, 3.244, 3.816], [1.54, 4.195, 1.168], [7.761, 5.323, 2.212], [2.819, 1.889, 6.033], [9.422, 5.304, 8.54], [0.452, 6.347, 1.144], [4.723, 8.112, 0.403], [7.718, 1.649, 2.451], [2.246, 5.892, 2.615], [10.087, 1.222, 6.444], [7.252, 6.669, 8.599], [8.255, 0.698, 8.569], [3.814, 10.732, 3.5], [7.648, 5.194, 6.363], [0.016, 7.721, 3.096], [10.782, 8.652, 1.01], [4.211, 2.764, 10.498], [8.288, 5.454, 10.826], [8.59, 7.583, 4.267], [10.882, 3.451, 7.477], [10.483, 10.334, 4.947], [2.248, 8.099, 7.499], [8.763, 9.452, 2.774], [3.519, 6.964, 5.397], [4.896, 7.001, 2.478], [4.681, 4.207, 1.455]], "Si": [[9.999, 6.798, 4.147], [9.069, 2.032, 1.636], [10.265, 8.846, 10.35], [2.226, 3.177, 5.227], [9.313, 0.782, 9.78], [10.375, 2.75, 6.107], [6.583, 5.734, 7.471], [10.884, 4.626, 8.575], [8.569, 6.289, 9.468], [2.127, 8.434, 9.033]], "Zr": [[3.923, 0.811, 10.173], [10.588, 10.233, 2.996], [1.64, 6.431, 6.466], [3.866, 4.836, 3.097]]}}, "structure_relaxed_by_dft": {"cubic_cell_side_angstrom": 10.999, "positions_angstrom": {"B": [[0.114, 7.751, 1.771], [3.897, 8.228, 4.744], [5.802, 3.517, 7.405], [7.624, 5.597, 0.786], [4.517, 0.301, 2.609], [3.943, 1.93, 6.846], [8.107, 8.452, 3.323], [1.354, 5.691, 1.684], [10.003, 0.022, 6.178], [5.682, 7.789, 3.05], [5.498, 0.306, 7.812], [4.889, 3.133, 0.86], [7.984, 0.152, 7.602], [5.352, 6.816, 0.906], [5.055, 6.316, 5.575], [9.164, 4.758, 2.524], [2.684, 10.014, 3.667], [6.473, 1.845, 2.215], [7.932, 3.68, 6.235], [3.55, 7.939, 10.393], [1.032, 1.456, 10.141], [1.064, 3.682, 0.147]], "O": [[9.439, 10.425, 10.494], [6.076, 4.635, 8.157], [6.689, 0.0, 7.214], [1.167, 2.331, 0.209], [3.273, 9.229, 9.844], [4.571, 2.981, 7.49], [2.079, 0.685, 9.79], [2.519, 4.895, 5.307], [8.974, 3.003, 5.684], [10.971, 6.765, 5.482], [5.085, 8.4, 4.107], [1.593, 10.178, 2.93], [8.852, 1.903, 0.119], [10.842, 1.346, 9.474], [4.329, 10.836, 1.333], [5.5, 1.195, 2.926], [4.426, 0.672, 6.991], [5.154, 5.396, 4.624], [5.941, 6.673, 6.539], [0.511, 9.019, 9.539], [2.486, 7.145, 10.014], [6.758, 3.015, 6.536], [9.559, 3.547, 2.084], [0.689, 4.294, 9.995], [9.232, 7.862, 10.293], [6.414, 6.14, 0.443], [6.178, 2.736, 1.227], [5.334, 0.217, 9.148], [10.27, 1.017, 2.205], [0.576, 3.119, 5.171], [1.484, 5.432, 7.768], [6.93, 8.09, 2.7], [2.753, 8.906, 4.563], [8.921, 10.491, 6.838], [9.948, 5.418, 3.436], [2.898, 3.093, 3.665], [1.393, 4.403, 1.259], [7.995, 5.353, 2.071], [2.802, 2.214, 6.158], [10.125, 5.927, 8.733], [0.45, 6.608, 1.141], [4.658, 7.601, 0.038], [7.776, 1.64, 2.547], [2.21, 6.089, 2.66], [10.57, 1.178, 6.644], [7.657, 6.732, 8.546], [8.319, 0.957, 8.675], [3.776, 10.824, 3.655], [8.06, 5.024, 6.514], [10.918, 7.87, 3.125], [10.847, 8.925, 1.087], [4.21, 2.395, 10.95], [8.518, 5.408, 10.758], [8.625, 7.574, 4.282], [10.633, 3.586, 7.643], [10.491, 10.438, 5.056], [2.016, 8.192, 7.53], [8.75, 9.526, 2.887], [3.841, 7.139, 5.61], [4.963, 6.899, 2.253], [4.411, 4.25, 1.485]], "Si": [[10.072, 6.862, 4.164], [9.12, 2.03, 1.723], [10.254, 9.064, 10.545], [2.186, 3.289, 5.108], [9.351, 0.945, 9.919], [10.466, 2.733, 6.282], [6.961, 5.802, 7.445], [0.243, 4.774, 8.546], [8.88, 6.464, 9.578], [1.939, 8.442, 9.091]], "Zr": [[3.923, 0.485, 10.502], [10.591, 10.308, 3.107], [1.777, 6.6, 6.266], [3.7, 4.858, 3.218]]}}, "run_times": ["melt and quench on the learned potential PET-MAD-S 1.6 (with VASP's single points, to correct its pressure), 6 runs (97 to 100 atoms): 2,777 to 9,282 s each on 4 vCPUs (AMD EPYC, Intel Xeon).", "r²SCAN+rVV10 relaxation in VASP, 6 runs (97 to 100 atoms): 310 to 1,160 s each on 16 vCPUs (AMD EPYC, Intel Xeon).", "r²SCAN response to a field in VASP, 4 runs (97 atoms): 734 to 1,987 s each on 16 vCPUs (AMD EPYC, Intel Xeon).", "r²SCAN+rVV10 force constants in VASP, 4 runs (97 atoms): 529 to 719 s each on 16 vCPUs (AMD EPYC, Intel Xeon).", "r²SCAN+rVV10 elastic constants in VASP, 6 runs (97 to 100 atoms): 715 to 1,274 s each on 16 vCPUs (AMD EPYC, Intel Xeon).", "HSE06 levels in VASP, 4 runs (97 atoms): 107 to 166 s each on 16 vCPUs (AMD EPYC).", "r²SCAN optical spectrum in VASP, 4 runs (97 atoms): 423 to 662 s each on 16 vCPUs (AMD EPYC).", "r²SCAN response to a field in VASP (again, by damped steps, as the Born charges had missed their sum rule), 2 runs (97 atoms): 1,566 to 1,665 s each on 16 vCPUs (AMD EPYC)."]}